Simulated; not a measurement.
{"what": "The passage of one Pt atom through monolayer 1T-PtSe₂ with one Se vacancy in the upper face.", "series": ["Metals through monolayer 1T-PtSe₂ with one Se vacancy in the upper face (the metal changes)", "Pt through openings in monolayer 1T-PtSe₂ (the opening changes)", "Pt through sheets with one chalcogen vacancy in the upper face (the sheet changes)"], "method": "Plane-wave PAW DFT in our DFT code, with a smooth cutoff about 570 eV, Gaussian smearing of 0.01 eV, a dipole correction and a search for lower electronic states at each minimum and top. Structures, and every value that names no other method, are from r²SCAN+rVV10 on Γ alone, at its own lattice constant. The values of HSE06+rVV10, rev-vdW-DF2, RPBE are single points at those structures, and not their own minima or saddles. HSE06's rVV10 has our DFT code's own fitted damping. RPBE has no dispersion. Each value under energies includes the change that r²SCAN+rVV10 gave on a Γ-centred 3×3 k-mesh. The periodic cell is neutral, with one guest, and the sheet free-standing, with no substrate, metal film or field. Energies are static, with no zero-point or thermal terms, and with collinear spin and no spin–orbit coupling.", "search": "The learned potential PET-MAD-S 1.6 proposed the structures: it dropped the atom on up to ten spots of each face (or of one, where they're alike) and put it at 16 random places in the sheet, all within 2.7 Å of the defect's middle, and relaxed 12 ways through, of which 3 had their minima relaxed in DFT. The minima and tops given here were then relaxed in r²SCAN+rVV10, with every atom free and the cell fixed, the tops by a climbing elastic band. The atom was also dropped into the widest channel in r²SCAN+rVV10 itself. The path is the lowest over all those hops, which may be joined through copies by symmetry. Hops that looked far lower than the highest weren't climbed. No path was tried on which the atom stays behind in place of one of the sheet's, so a lower route may exist.", "lab_check": "The barriers are unchecked, as we found no measured one for a metal's passage through a known opening. Against related measurements, mostly on supported sheets or bulk crystals, r²SCAN+rVV10 missed two of our marks. Taking a top under the free atom's energy plus 0.3 eV as passable, it gave 4 of 5 reported outcomes (3 of them inferred with DFT's help), but not the only one that was blocked, Au at bilayer silica. For K on graphene it gave a binding 46% (0.46 eV) stronger, and a height just over 7% lower, than those on graphite, against marks of 25% and 7%. It met our marks on 6 bond lengths in graphene's holes (1.2% off on average; 4 are EXAFS fits of N-doped carbon powders) and on adatoms' sites and magnetism (5 of 6 right, but not Co's site).", "known_errors": "The search can miss a lower path or minimum. A second one, with other random starts and twice the effort, moved 5 of 58 random cases' barriers by over 0.1 eV: one down by 0.4 eV (53%), and four up by 8 to 14%. Another learned potential led DFT to a barrier over 0.1 eV lower in 2 of 27 (by 4 to 5%), and to such a deeper minimum in 1 of 28 (by 7% of its binding). Cells about twice as large moved 10 barriers by 0.05 eV on average (1.5% of their mean, but 45% of the smallest), and their binding energies by up to 7%, though the cases that depend most on the k-mesh weren't among them. In 4 cases VASP, on the same structures, differed by up to 0.02 eV in the barrier (at most 8%) and up to 0.13 eV in the binding energy (29% of that one).", "definitions": "A minimum counts if the guest has pulled none of the sheet's atoms from its place and lies within 3.5 Å of the defect's axis, or else only where no other was found. A landing is the lowest such one that an atom dropped from that side relaxed into, which can lie within the sheet, or at which the proposed paths stopped at over 1.8 Å from the middle on that side, if the way from there has the same top. A barrier is the path's top over that landing, so it leaves out the energy to get away again afterwards. The binding energy is the free atom's and the empty sheet's, less that of the deepest minimum that counts, which needn't lie on the path. A height is over the sheet's middle plane, as that lies about the atom. The solid metal is fcc Pt.", "empty_sheet": {"cell": "Pt16Se31", "unstrained_lattice_constant_A": 3.684, "faces_are_alike": false, "widest_straight_channel_radius_to_the_nuclei_A": 2.09, "cell_moment_muB": {"r²SCAN+rVV10": 0.0, "HSE06+rVV10": 0.0, "rev-vdW-DF2": 0.0, "RPBE": 0.0}, "highest_filled_and_lowest_empty_level_from_the_upper_vacuum_eV": {"r²SCAN+rVV10": [-5.75, -4.65], "HSE06+rVV10": [-5.93, -4.52]}, "about": "This is the lowest form that was found from starts near the plain cut. One whose atoms have hopped to other sites could be lower.", "largest_move_as_the_opening_relaxed_A": 0.09}, "free_atom_moment_muB": {"r²SCAN+rVV10": 2.0, "HSE06+rVV10": 2.0, "rev-vdW-DF2": 2.0, "RPBE": 2.0}, "energies": {"barrier_from_above_eV": {"r²SCAN+rVV10": 2.93, "HSE06+rVV10": 2.95, "rev-vdW-DF2": 2.84, "RPBE": 2.92}, "barrier_from_below_eV": {"r²SCAN+rVV10": 0.7, "HSE06+rVV10": 0.72, "rev-vdW-DF2": 0.83, "RPBE": 1.13}, "binding_energy_eV": {"r²SCAN+rVV10": 6.11, "HSE06+rVV10": 5.84, "rev-vdW-DF2": 5.79, "RPBE": 4.66}, "top_over_the_free_atom_eV": {"r²SCAN+rVV10": -3.18, "HSE06+rVV10": -2.89, "rev-vdW-DF2": -2.95, "RPBE": -1.75}, "deepest_minimum_over_the_solid_metal_eV": {"r²SCAN+rVV10": 0.0}, "top_over_the_solid_metal_eV": {"r²SCAN+rVV10": 2.93}, "deepest_minimum_over_an_adatom_on_the_perfect_sheet_eV": {"r²SCAN+rVV10": -2.57, "HSE06+rVV10": -2.66, "rev-vdW-DF2": -2.28, "RPBE": -2.08}, "top_over_an_adatom_on_the_perfect_sheet_eV": {"r²SCAN+rVV10": 0.36, "HSE06+rVV10": 0.29, "rev-vdW-DF2": 0.56, "RPBE": 0.83}}, "agreement": {"barrier_from_above": "The 4 functionals span 0.11 eV (4% of r²SCAN+rVV10's value), and agree on the sign.", "binding_energy": "The 4 functionals span 1.45 eV (24% of r²SCAN+rVV10's value), and agree on the sign.", "top_over_the_free_atom": "The 4 functionals span 1.43 eV (45% of r²SCAN+rVV10's value), and agree on the sign."}, "rates": {"about": "log₁₀ of the passages a second of an atom at the upper landing, by Arrhenius's law with an assumed, and not calculated, attempt frequency of 10¹³ per second. It leaves out getting away on the far side, and the atom's leaving by easier ways.", "at_100_C": {"r²SCAN+rVV10": -26.6, "HSE06+rVV10": -26.8, "rev-vdW-DF2": -25.4, "RPBE": -26.4, "spread_in_decades": 1.5}, "at_400_C": {"r²SCAN+rVV10": -8.9, "HSE06+rVV10": -9.1, "rev-vdW-DF2": -8.3, "RPBE": -8.9, "spread_in_decades": 0.8}}, "landing_from_above": {"height_A": 1.37, "nearest_neighbours_A": {"Pt": [2.55, 2.55, 2.55]}, "guest_hirshfeld_moment_muB": 0.0, "guest_bader_charge_e": -0.07, "largest_move_of_a_sheet_atom_A": 0.04, "cell_moment_muB": {"r²SCAN+rVV10": 0.0, "HSE06+rVV10": 0.0, "rev-vdW-DF2": 0.0, "RPBE": 0.0}, "highest_filled_and_lowest_empty_level_from_the_upper_vacuum_eV": {"r²SCAN+rVV10": [-5.91, -4.28], "HSE06+rVV10": [-6.12, -4.12]}}, "landing_from_below": {"height_A": -2.32, "nearest_neighbours_A": {"Se": [2.28, 2.44], "Pt": [2.64]}, "guest_hirshfeld_moment_muB": 0.0, "guest_bader_charge_e": -0.04, "sheet_bonds_opened": ["Pt–Se from 2.52 to 3.44 Å"], "largest_move_of_a_sheet_atom_A": 0.73, "cell_moment_muB": {"r²SCAN+rVV10": 0.0, "HSE06+rVV10": 0.0, "rev-vdW-DF2": 0.0, "RPBE": 0.0}, "highest_filled_and_lowest_empty_level_from_the_upper_vacuum_eV": {"r²SCAN+rVV10": [-5.71, -4.92], "HSE06+rVV10": [-5.9, -4.82]}}, "top_of_the_path": {"height_A": -0.2, "nearest_neighbours_A": {"Pt": [2.49, 2.5, 2.5], "Se": [2.5, 2.55, 2.56]}, "guest_hirshfeld_moment_muB": 0.0, "guest_bader_charge_e": -0.01, "sheet_bonds_opened": ["Pt–Se from 2.47 to 3.17 Å"], "largest_move_of_a_sheet_atom_A": 0.57, "cell_moment_muB": {"r²SCAN+rVV10": 0.0, "HSE06+rVV10": 0.0, "rev-vdW-DF2": 0.0, "RPBE": 0.0}, "highest_filled_and_lowest_empty_level_from_the_upper_vacuum_eV": {"r²SCAN+rVV10": [-5.14, -4.85], "HSE06+rVV10": [-5.47, -4.75]}, "energy_of_bending_the_sheet_alone_eV": 2.64}, "path": {"about": "From above to below, in r²SCAN+rVV10, without the finer mesh. Energies count from the landing from above, and the images' include the smearing's entropy.", "steps": [{"minimum_eV": 0.0, "height_A": 1.37, "nearest_neighbours_A": {"Pt": [2.55, 2.55, 2.55]}}, {"hop": "climbed", "top_eV": 2.85, "images_height_A": [1.37, 0.71, -0.2, -0.59, -0.66, -0.51], "images_eV": [0.0, 1.49, 2.85, 2.51, 2.46, 2.46], "images_cell_moment_muB": [0, 0, 0, 0, 0, 0]}, {"minimum_eV": 2.46, "height_A": -0.51, "nearest_neighbours_A": {"Se": [2.44, 2.44, 2.55], "Pt": [2.6, 2.68, 2.68]}}, {"hop": "climbed", "top_eV": 2.64, "images_height_A": [-0.51, -0.57, -0.81, -1.32, -1.93, -2.16, -2.23, -2.16, -2.32], "images_eV": [2.46, 2.53, 2.39, 2.53, 2.55, 2.58, 2.58, 2.64, 2.19], "images_cell_moment_muB": [0, 0, 0, 0, 0, 0, 0, 0, 0], "its_dips_relaxed": [{"minimum_eV": 2.39, "height_A": -0.8, "nearest_neighbours_A": {"Se": [2.39, 2.41, 2.7], "Pt": [2.48, 2.63, 2.71]}}]}, {"minimum_eV": 2.19, "height_A": -2.32, "nearest_neighbours_A": {"Se": [2.28, 2.44], "Pt": [2.64]}}], "crosses_this_far_from_the_axis_A": 0.2, "higher_paths_tops_eV": [3.32]}, "structures": {"about": "Cartesian positions in Å, from r²SCAN+rVV10, of the guest and of 24 of the sheet's atoms about its way.", "cell": [[14.737, 0.0, 0.0], [-7.368, 12.763, 0.0], [0.0, 0.0, 17.0]], "empty": ["Pt -1.81 1.04 -0.08", "Se -1.84 -1.06 -1.37", "Pt -3.67 4.24 0.03", "Se -1.80 3.12 1.31", "Se -3.71 2.14 -1.32", "Pt 0.00 -2.09 -0.08", "Se 1.81 -3.12 1.31", "Se 0.00 -4.29 -1.31", "Pt 1.81 1.04 -0.08", "Se 3.61 0.00 1.31", "Se 1.84 -1.06 -1.37", "Pt 0.00 4.24 -0.02", "Se 1.80 3.13 1.31", "Se 0.00 2.12 -1.37", "Se -1.85 5.31 -1.32", "Pt 3.67 -2.12 -0.02", "Pt 3.67 4.24 0.03", "Se 3.71 2.14 -1.32", "Se 1.85 5.31 -1.32", "Pt -5.50 1.06 0.03", "Se -3.61 0.00 1.31", "Se -5.52 -1.05 -1.32", "Pt -3.67 -2.12 -0.02", "Se -1.81 -3.12 1.31"], "landing_from_above": ["Pt 0.00 0.00 1.32", "Pt -1.84 1.06 -0.09", "Se -1.85 -1.07 -1.38", "Pt -3.68 4.25 0.03", "Se -1.81 3.14 1.31", "Se -3.73 2.15 -1.34", "Pt 0.00 -2.12 -0.09", "Se 1.81 -3.14 1.31", "Se 0.00 -4.31 -1.34", "Pt 1.84 1.06 -0.09", "Se 3.62 0.00 1.31", "Se 1.85 -1.07 -1.38", "Pt 0.00 4.25 -0.01", "Se 1.81 3.14 1.31", "Se 0.00 2.14 -1.38", "Se -1.85 5.32 -1.32", "Pt 3.68 -2.12 -0.01", "Pt 3.68 4.25 0.03", "Se 3.73 2.15 -1.34", "Se 1.85 5.32 -1.32", "Pt -5.52 1.06 0.03", "Se -3.62 0.00 1.31", "Se -5.53 -1.06 -1.32", "Pt -3.68 -2.12 -0.01", "Se -1.81 -3.14 1.31"], "landing_from_below": ["Pt -2.12 1.87 -2.40", "Pt -1.68 0.96 0.03", "Se -1.78 -1.09 -1.31", "Pt -3.72 4.26 -0.07", "Se -1.86 3.12 1.23", "Se -4.23 2.45 -1.74", "Pt 0.03 -2.12 0.00", "Se 1.85 -3.14 1.40", "Se 0.02 -4.27 -1.26", "Pt 1.89 1.02 -0.05", "Se 3.65 -0.03 1.38", "Se 1.87 -1.10 -1.31", "Pt 0.00 4.23 -0.03", "Se 1.81 3.12 1.32", "Se 0.07 2.10 -1.34", "Se -1.84 5.30 -1.36", "Pt 3.70 -2.14 0.04", "Pt 3.68 4.23 0.03", "Se 3.74 2.13 -1.29", "Se 1.86 5.31 -1.32", "Pt -5.52 1.07 -0.08", "Se -3.62 0.06 1.23", "Se -5.51 -1.08 -1.36", "Pt -3.66 -2.12 -0.01", "Se -1.81 -3.13 1.35"], "top_of_the_path": ["Pt -0.09 0.12 -0.35", "Pt -2.36 1.14 -0.20", "Se -2.00 -1.14 -1.48", "Pt -3.72 4.33 0.00", "Se -1.90 3.11 1.19", "Se -4.00 2.40 -1.56", "Pt -0.05 -2.37 -0.19", "Se 1.75 -3.14 1.28", "Se -0.03 -4.56 -1.42", "Pt 2.15 1.23 -0.27", "Se 3.66 0.06 1.28", "Se 1.86 -1.09 -1.48", "Pt -0.01 4.21 -0.04", "Se 1.87 3.13 1.24", "Se 0.26 2.27 -1.58", "Se -1.85 5.36 -1.31", "Pt 3.65 -2.10 0.02", "Pt 3.73 4.28 0.04", "Se 4.05 2.29 -1.42", "Se 1.87 5.33 -1.28", "Pt -5.46 1.04 0.11", "Se -3.64 -0.07 1.40", "Se -5.53 -1.09 -1.23", "Pt -3.69 -2.18 0.08", "Se -1.78 -3.21 1.31"]}, "run_times": ["relaxation with r²SCAN+rVV10 in our DFT code (3 atoms): 9 s on 8 vCPUs (AMD EPYC).", "starting structures, relaxed by the learned potential PET-MAD-S 1.6 (47 atoms): 26 s on 4 vCPUs (AMD EPYC).", "r²SCAN+rVV10 relaxations in our DFT code, with searches for lower electronic states, 31 runs (47 to 48 atoms): 102 to 803 s each on 16 vCPUs (AMD EPYC).", "a search for resting places and paths, by the learned potential PET-MAD-S 1.6 (48 atoms): 888 s on 8 vCPUs (AMD EPYC).", "r²SCAN+rVV10 climbing elastic band in our DFT code, with a search for lower electronic states at its top, 7 runs (48 atoms): 707 to 3,958 s each on 16 vCPUs (AMD EPYC, Intel Xeon).", "single points in our DFT code, with searches for lower electronic states, by r²SCAN+rVV10, rev-vdW-DF2, RPBE, 5 runs (1 to 48 atoms): 229 to 1,316 s each on 16 vCPUs (AMD EPYC).", "HSE06+rVV10 single point in our DFT code, started from r²SCAN+rVV10's, with searches for lower electronic states, 5 runs (1 to 48 atoms): 29 to 47 s each on one H200.", "single points in our DFT code, with searches for lower electronic states, by r²SCAN+rVV10 (47 atoms): 187 s on 16 vCPUs (Intel Xeon).", "r²SCAN+rVV10 relaxation of the solid metal in our DFT code (1 atoms): 10 s on 8 vCPUs (AMD EPYC)."]}